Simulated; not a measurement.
{"formula": "Li4CaYb2As2P2", "space_group": "Immm", "property": "electric field gradients and quadrupole couplings", "method": {"name": "r²SCAN", "program": "dft", "known_error": "In our tests on 74 crystals, none a known magnet or with a U, 83 quadrupole couplings lay typically 10% from the measured ones, but small ones can be far off, and in four salts with nearly degenerate d orbitals Fe's Mössbauer splittings were mostly 1.6 to 3 times too large."}, "notes": ["The gradients are for atoms at rest. Vzz is the tensor's principal value of largest size. A coupling is the size of eQVzz/h, for the isotope's tabulated quadrupole moment Q (Stone, IAEA, INDC(NDS)-0833, 2021).", "Spin–orbit coupling is left out, which can move the gradients at and beside Yb. In our tests it moved some heavy elements' by next to nothing, and Bi's in Bi₂Se₃ by over half.", "The gradients are those of the magnetic state, whose order, uneven filling of the orbitals or slight distortion can give a site a gradient or an asymmetry that the structure's symmetry forbids. Where it makes a site's atoms differ, the largest is given. An NQR line leaves out the hyperfine field of that order, which would split it.", "The remaining notes are on the crystal's structure and ground state.", "r²SCAN binds trivalent Yb too weakly, by about 0.6 eV for each Yb atom beyond its usual error, and divalent YbCl₂ by 0.4, in our tests against measurement.", "r²SCAN puts ytterbium's filled 4f states too high, which often closes a gap."], "caution": "Some of these results are doubtful; see the notes after them.", "values": {"sites": {"Li": {"Vzz_1e21_V_per_m2": 0.03}, "Ca": {"Vzz_1e21_V_per_m2": -1.93, "asymmetry": 0.71, "isotope": "43Ca", "quadrupole_coupling_size_MHz": 1.9, "highest_NQR_line_MHz": 0.386}, "Yb": {"Vzz_1e21_V_per_m2": null}, "As": {"Vzz_1e21_V_per_m2": 5.14, "asymmetry": 0.4, "Vzz_axis": "along b", "isotope": "75As", "quadrupole_coupling_size_MHz": 38.7, "highest_NQR_line_MHz": 19.8}, "P": {"Vzz_1e21_V_per_m2": 11.0, "asymmetry": 0.11}}}, "structure": {"cell": {"a": 4.185, "b": 6.849, "c": 13.921}, "sites": [["Li", "8l", 0, 0.3067, 0.3271], ["Ca", "2a", 0, 0, 0], ["Yb", "4j", 0.5, 0, 0.3765], ["As", "4i", 0, 0, 0.2164], ["P", "4h", 0, 0.1772, 0.5]], "relaxed_in": "r²SCAN", "starting_structure": "a calculated one from the Open Quantum Materials Database"}, "ground_state": {"method": "r²SCAN", "program": "dft", "energy_above_hull_meV_per_atom": 46, "magnetic_order": "antiferromagnetic", "kind_of_order_is_decided_in_this_method": false}, "notes_on_the_results": {"notes": ["In 10²¹ V/m², Vzz comes out as +13.7 (asymmetry 0.26) at Yb. That isn't given as a value, since the f shell may be partly filled, and this calculation can't be relied on for which of its orbitals are filled.", "By Löwdin's projections, As's p orbital along the axis of Vzz holds 1.46 electrons, and the two across it 1.51 each on average. These counts move charge from anions to cations, so they compare only between sites with like neighbours, and to about 0.03 electron. In our tests an imbalance of under 0.2 electron followed the gradient poorly.", "At Li, Ca and P, a coarser mesh of k-points may change the gradient by up to a quarter, or by 0.04 × 10²¹ V/m² where it is small.", "At Li the asymmetry comes out as 0.76, and 7Li's coupling and highest NQR line as 0.03 and 0.016 MHz. Only Vzz is given as a value, and it shows only that the gradient is near zero, since in a metal so small a one may be mostly the k-mesh's noise.", "The remaining notes are on the crystal's structure and ground state.", "The magnetic order is undecided, since the lowest states are too close to rank with confidence. DFT often gives a metal weak moments that the real one lacks, so this one's may not be real.", "Spin–orbit coupling takes the ground state's density of states at the Fermi level from 0.54 to 1.24 per eV per atom. So large a change may come from a sharp peak, and is then unreliable.", "Spin–orbit coupling takes the ground state's largest spin moment from 0.21 to 0.13 μB.", "Its moment on Yb probably comes from its 4f states lying too high, since divalent Yb has none."]}, "run_times": {"this_property": ["r²SCAN single point with electric field gradients, 2 runs (22 atoms, spin-polarised): 3.0 min (240 k-points) and 9.0 min (540 k-points) on 16 vCPUs (Intel Xeon).", "r²SCAN single point (22 atoms, 240 k-points, spin-polarised): 5.1 min on 16 vCPUs (Intel Xeon).", "Together these used 4.5 vCPU-hours."]}}